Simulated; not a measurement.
{"formula": "Ba5Si8O21", "space_group": "C2/c", "property": "effective masses", "method": {"name": "r²SCAN without spin–orbit coupling or phonons, as the bare bands' conductivity masses, averaged over each edge's carriers at 300 K", "program": "The DFT code and BoltzTraP2 26.3.1", "known_error": "We have no test on bands as narrow as its holes', whose masses depend strongly on the functional, and whose real carriers often hop as small polarons, while in our tests the electrons' masses of 12 semiconductors were 8% off HSE06's."}, "notes": ["A carrier's mass is the harmonic mean over directions.", "The distance to the next band is the least at one k-point, among the states within 0.1 eV of the edge.", "A density-of-states mass gives the effective density of states at 300 K, and can lie under the conductivity mass where a band isn't parabolic.", "Values are capped at 50 mₑ. A heavier mass is only rough, and the interpolation's noise can make it far too light.", "The remaining notes are on the crystal's structure and ground state.", "The gap in r²SCAN is typically 20 to 30% too narrow, by our tests."], "structure": {"cell": {"a": 32.902, "b": 4.706, "c": 13.919, "beta": 98.02}, "sites": [["Ba", "4a", 0, 0, 0], ["Ba", "8f", 0.1119, 0.4835, 0.4445], ["Ba", "8f", 0.2181, 0.02, 0.8836], ["Si", "8f", 0.0494, 0.0774, 0.777], ["Si", "8f", 0.0714, 0.4271, 0.1608], ["Si", "8f", 0.1651, 0.4393, 0.209], ["Si", "8f", 0.193, 0.0592, 0.6012], ["O", "4e", 0, 0.9452, 0.25], ["O", "8f", 0.0435, 0.5032, 0.0624], ["O", "8f", 0.0627, 0.4083, 0.7598], ["O", "8f", 0.0649, 0.0086, 0.3859], ["O", "8f", 0.0676, 0.0921, 0.1896], ["O", "8f", 0.1194, 0.4802, 0.1466], ["O", "8f", 0.1599, -0.0234, 0.0062], ["O", "8f", 0.1677, 0.5139, 0.3204], ["O", "8f", 0.18, 0.1109, 0.1971], ["O", "8f", 0.1957, 0.3882, 0.6458], ["O", "8f", 0.2388, -0.0089, 0.581]], "relaxed_in": "r²SCAN", "starting_structure": "a measured one from the Crystallography Open Database"}, "values": {"electron_mass_mₑ": 0.48, "electron_masses_by_direction_mₑ": {"at 13° from c": 0.44, "at 13° from the normal to the bc plane": 0.49, "along b": 0.51}, "electron_density_of_states_mass_mₑ": 0.47, "effective_density_of_conduction_states_at_300_K_per_cm3": 8.2e+18, "conduction_bottom_at": "Γ", "distance_to_the_next_conduction_band_eV": 0.49, "hole_mass_mₑ": "over 50", "hole_masses_by_direction_mₑ": {"along b": 39, "at 2° from the normal to the ab plane": "over 50", "at 2° from a": "over 50"}, "hole_density_of_states_mass_mₑ": 13, "effective_density_of_valence_states_at_300_K_per_cm3": 1.2e+21, "valence_top_at": "Γ", "distance_to_the_next_valence_band_eV": 0.0}, "ground_state": {"method": "r²SCAN", "program": "dft", "energy_above_hull_meV_per_atom": 4, "magnetic_order": "none"}, "notes_on_the_results": {"notes": ["Holes, whose edge lies at Γ: 39.4 mₑ along b, 110 at 2° from the normal to the ab plane and 330 at 2° from a, with a harmonic mean of 81. Their density-of-states mass, with all bands and valleys, is 13.2 mₑ. At the edge's own wavevector, the next band lies 0.03 eV lower. Among the states within 0.1 eV of the edge, that vertical distance falls to zero."]}, "run_times": {"this_property": ["r²SCAN single point with band energies, 6 runs (68 atoms, 10 k-points): from 27 s (bands at 20 k-points) to 3.7 min (bands at 320 k-points) on 16 vCPUs (AMD EPYC), summing to 11 min.", "BoltzTraP2, band interpolation and Boltzmann transport (68 atoms, 12 bands, 284 irreducible k-points): 7 s on 4 vCPUs (AMD EPYC).", "Together these used 3.0 vCPU-hours."]}}